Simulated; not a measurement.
{"formula": "Tl3Ca2Cl7", "space_group": "Cmmm", "property": "effective masses", "method": {"name": "r²SCAN+rVV10 without spin–orbit coupling or phonons, as the bare bands' conductivity masses, averaged over each edge's carriers at 300 K", "program": "The DFT code and BoltzTraP2 26.3.1"}, "notes": ["A carrier's mass is the harmonic mean over directions.", "The distance to the next band is the least at one k-point, among the states within 0.1 eV of the edge.", "Spin–orbit coupling on its heavy atoms can change the masses markedly.", "Coordinates of k are in the reciprocal axes of the conventional cell.", "The remaining notes are on the crystal's structure and ground state.", "Without spin–orbit coupling, the gap in r²SCAN+rVV10 of a halide of Tl or Pb is typically about 10% too narrow.", "With spin–orbit coupling a gap in r²SCAN+rVV10 is usually too narrow, so it needn't be nearer the real one than the gap without."], "caution": "Some of these results are doubtful; see the notes after them.", "structure": {"cell": {"a": 5.352, "b": 25.234, "c": 5.183}, "sites": [["Tl", "2a", 0, 0, 0], ["Tl", "4i", 0, 0.192, 0], ["Ca", "4j", 0, 0.3936, 0.5], ["Cl", "2c", 0.5, 0, 0.5], ["Cl", "4i", 0, 0.3969, 0], ["Cl", "4j", 0, 0.1009, 0.5], ["Cl", "4j", 0, 0.29, 0.5]], "relaxed_in": "r²SCAN+rVV10", "starting_structure": "a calculated one from the Alexandria database"}, "values": {"electron_mass_mₑ": 0.78, "electron_masses_by_direction_mₑ": {"along a": 0.66, "along c": 0.67, "along b": 1.2}, "electron_density_of_states_mass_mₑ": 1.3, "effective_density_of_conduction_states_at_300_K_per_cm3": 3.9e+19, "conduction_bottom_at": "zone-boundary point k = (0, 1, 0)", "distance_to_the_next_conduction_band_eV": 0.03, "hole_mass_mₑ": 5.8, "hole_masses_by_direction_mₑ": {"along a": 2.3, "along c": 24, "along b": 32}, "hole_density_of_states_mass_mₑ": 12, "effective_density_of_valence_states_at_300_K_per_cm3": 1e+21, "valence_top_at": "near k = (0.33, 1, 0)", "distance_to_the_next_valence_band_eV": 0.02}, "ground_state": {"method": "r²SCAN+rVV10", "program": "dft", "energy_above_hull_meV_per_atom": 81, "magnetic_order": "none"}, "notes_on_the_results": {"notes": ["The remaining notes are on the crystal's structure and ground state.", "The crystal's strongest bonds, judged by their lengths, formed layers before its relaxation, and now form a three-dimensional network."], "on_the_method": {"known_error": "We have no test on bands as narrow as its holes', whose masses depend strongly on the functional, and whose real carriers often hop as small polarons."}}, "run_times": {"this_property": ["r²SCAN+rVV10 single point with band energies, 6 runs (12 atoms, 36 k-points): from 6 s (bands at 37 k-points) to 20 s (bands at 320 k-points) on 16 vCPUs (Intel Xeon), summing to 78 s.", "r²SCAN+rVV10 single point with band energies (12 atoms, 36 k-points, bands at 1 k-point): 14 s on 4 vCPUs (Intel Xeon).", "BoltzTraP2, band interpolation and Boltzmann transport (12 atoms, 5 bands, 723 irreducible k-points): 15 s on 4 vCPUs (AMD EPYC).", "Together these used 23 vCPU-minutes."]}}